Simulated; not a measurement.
{"material": "amorphous As₁₃Se₇₂Te₁₅", "family": "selector and phase-change alloys", "design": {"base": "Se", "second": "As", "second_percent": 13, "third": "Te", "third_percent": 15, "fourth": null, "fourth_percent": 0}, "nominal_atomic_percent": {"As": 13.0, "Se": 72.0, "Te": 15.0}, "method": "A learned potential (a NEP) made 4 melts of about 100 atoms at 1400 K. The DFT code then cooled them on r²SCAN+rVV10's own forces, from 1200 to 300 K at 14 K/ps under 0.3 GPa, at Γ, with large-core PAW datasets, a cutoff of 300 eV, a smearing of 0.15 eV, steps of 10 fs and a loose convergence of the electrons. It then relaxed the atoms and the volume at 0 K, with its usual datasets. The load was chosen to bring six trial glasses near their measured densities when a learned potential cooled them. So fast a quench leaves more disorder than a real glass has, and the composition may really crystallise or unmix. The DFT code calculated the cells in r²SCAN+rVV10 at Γ, without spin. A cell counts as relaxed if no force is over 0.15 eV/Å. A learned potential proposes how the ions follow a strain or a field, and directions in which it slides are pinned. That can leave one cell's modulus a fifth too high. The moduli are Voigt's averages, an upper bound. Neighbours are counted within 0.4 Å of the sum of their covalent radii but not across four-membered rings, and their means are over the atoms. The mean bond length averages each kind of bond's median. The formation energy is from the elements' crystals, in the same build and at the same cutoff but on their own k-meshes, with no correction. The electrons' responses are plain r²SCAN's. ε∞ and the Born charges are by perturbation theory, on a shifted 2×2×2 mesh. The spectrum is the DFT code's, of independent electrons on a 2×2×2 mesh, with the empty bands raised by HSE06's shift. Tauc's line is fitted where α is 100,000 to 400,000 per cm. The index is at 1550 nm, from that spectrum alone. The index leaves out the defects' absorption, below the Tauc gap or under 0.25 eV in r²SCAN. From that cut up to the foot of the range of Tauc's fit, or to 0.2 eV above the cut if that is higher, ε₂ is capped by a curve of Tauc's form, (1 − cut/E)², which is scaled to meet the spectrum there, so that ε₂ falls to zero with no step. That shape is a choice. The index's standard error holds the cut and the cap still. A nearly gapless cell's index can be a fifth from the others'. In plain r²SCAN the mean gap of the cells is 0.97 eV at Γ, but 0.90 eV on the spectrum's mesh, so a gap at Γ can overstate a cell's band gap.", "check_against_measurements": "None of these values has been checked against measurements.", "density_g_per_cm3": {"mean": 4.536, "standard_error": 0.023, "cells": 4}, "youngs_modulus_gpa": null, "refractive_index": {"mean": 2.887, "standard_error": 0.038, "cells": 4}, "static_dielectric_constant": {"mean": 11.52, "standard_error": 0.955, "cells": 4}, "tauc_gap_ev": {"mean": 1.374, "standard_error": 0.037, "cells": 4}, "mean_coordination": {"mean": 2.14, "standard_error": 0.008, "cells": 4}, "mean_bond_length_angstrom": {"mean": 2.441, "standard_error": 0.002, "cells": 4}, "formation_energy_ev_per_atom": {"mean": 0.044, "standard_error": 0.002, "cells": 4}, "reuss_lower_bound_on_youngs_modulus_gpa": null, "neighbours": {"As": {"As": {"number": 0.038, "median_distance_angstrom": 2.542}, "Se": {"number": 2.827, "median_distance_angstrom": 2.425}, "Te": {"number": 0.135, "median_distance_angstrom": 2.63}}, "Se": {"As": {"number": 0.51, "median_distance_angstrom": 2.425}, "Se": {"number": 1.132, "median_distance_angstrom": 2.359}, "Te": {"number": 0.354, "median_distance_angstrom": 2.556}}, "Te": {"As": {"number": 0.117, "median_distance_angstrom": 2.63}, "Se": {"number": 1.7, "median_distance_angstrom": 2.556}, "Te": {"number": 0.267, "median_distance_angstrom": 2.76}}}, "spectrum": {"note": "Near and below the gap it includes the defect states that so fast a quench leaves. There one cell's transition can dominate, and so coarse a mesh can exaggerate it.", "photon_energy_ev": [0.4, 0.9, 1.4, 1.9, 2.4, 2.9, 3.4, 3.9, 4.4], "epsilon_2": [0.0, 0.0, 0.092, 2.241, 6.27, 8.798, 9.795, 9.613, 8.733]}, "each_cells_hse06_gap_between_levels_at_gamma_ev": [1.564, 1.247, 1.625, 1.264], "hse06_shift_of_the_spectrum_ev": 0.498, "each_cells_refractive_index": [2.863, 2.99, 2.88, 2.812], "notes_on_the_results": {"why_null": "Values of youngs_modulus_gpa and reuss_lower_bound_on_youngs_modulus_gpa that aren't known to be sound are left out.", "remarks": ["HSE06's highest filled and lowest empty levels at Γ may be a defect's.", "HSE06's shift is how much further apart it puts the six levels on each side of the gap, on average, than r²SCAN does.", "Tauc's line is fitted to the cells' mean r²SCAN spectrum of independent electrons, raised by HSE06's shift, where α is 100,000 to 400,000 cm⁻¹.", "The cells that have a spectrum have a mean density of 4.536 g/cm³.", "The index depends on the place and the shape of its cut. With a linear ramp from 0.2 eV below the cut to 0.2 eV above it, in place of the cap, it would be 2.887."]}, "run_times": ["melt and quench on a learned NEP in LAMMPS, and an anneal on PET-MAD-S 1.6, of which only 4 hot melts are used here, 6 runs (97 to 103 atoms): 1,239 to 1,748 s each on 4 vCPUs (AMD EPYC).", "r²SCAN+rVV10 dynamics in the DFT code, for one of a quench's four stages, 16 runs (97 to 103 atoms): 175 to 389 s each on one H100.", "r²SCAN+rVV10 relaxation, 4 runs (97 to 103 atoms): 262 to 370 s each on 8 vCPUs (AMD EPYC, Intel Xeon).", "r²SCAN optical spectrum and HSE06 levels in the DFT code, 4 runs (97 to 103 atoms): 133 to 164 s each on 16 vCPUs (AMD EPYC).", "r²SCAN+rVV10 elastic constants in the DFT code, with the ions' moves proposed by the learned potential PET-MAD-S 1.6, 4 runs (97 to 103 atoms): 164 to 351 s each on 16 vCPUs (AMD EPYC).", "r²SCAN response to a field in the DFT code, 4 runs (97 to 103 atoms): 21 to 29 s each on one H100.", "r²SCAN+rVV10 force constants in the DFT code, along moves proposed by the learned potential PET-MAD-S 1.6, 4 runs (97 to 103 atoms): 142 to 310 s each on 16 vCPUs (AMD EPYC, Intel Xeon)."]}